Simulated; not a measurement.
{"formula": "(NH4)2VOF4", "space_group": "Pna2_1", "property": "electronic permittivity and Born charges", "method": {"name": "HSE06 perturbation theory, with the ions held, on the structure from r²SCAN+U+rVV10 (U = 1 eV on V), in its magnetic order", "program": "dft", "known_error": "In our tests of HSE06 on 15 magnetic insulators, beside four in which it gave no value or didn't finish, the electronic permittivity was typically 6% from the measured one, and no crystal's mean error was much over 10%, except in two compounds of Eu, whose values were 20 and 51% too high, but no tested crystal was molecular or hydrogen-bonded or was made of layers or chains."}, "notes": ["The indices and the reflectance, at normal incidence, hold well below the gap and above the vibrations, and the polarisability is by Clausius and Mossotti's relation. A single permittivity is a mean over directions, and the single index and the reflectance follow from the mean electronic permittivity. The principal indices are listed lowest first, and the birefringence is their spread.", "Tensors have x along a and y in the plane of a and b, and a Born tensor is that of the atom at its site's listed position, with a row for each direction of the field. An element's sites are numbered in the structure's order.", "The structure's stability wasn't tested in HSE06.", "The remaining notes are on the crystal's structure and ground state.", "r²SCAN+U+rVV10 can choose the wrong magnetic order, or give one to a crystal that really has none.", "A U can give moments to a compound with one d electron that really has none, as it does the metal SrVO₃, and VO₂, whose ions really pair."], "caution": "The crystal's structure or ground state is in some doubt; see the notes after the results.", "values": {"electronic_permittivity": 2.37, "refractive_index": 1.54, "principal_refractive_indices": [1.526, 1.539, 1.556], "birefringence": 0.03, "reflectance_below_the_gap": 0.045, "electronic_polarisability_Å3_per_formula_unit": 9.45, "electronic_permittivity_tensor": [[2.37, 0, 0], [0, 2.33, 0], [0, 0, 2.42]], "born_charges_e": [{"site": "N1", "mean": -0.66, "tensor": [[-0.5, 0.04, -0.11], [0.01, -0.7, 0.13], [-0.06, 0.07, -0.79]]}, {"site": "N2", "mean": -0.62, "tensor": [[-0.67, -0.02, 0.06], [-0.02, -0.6, -0.08], [0.01, -0.14, -0.6]]}, {"site": "H1", "mean": 0.53, "tensor": [[0.28, -0.04, -0.08], [-0.01, 0.37, 0.21], [0.03, 0.11, 0.93]]}, {"site": "H2", "mean": 0.43, "tensor": [[0.29, -0.04, -0.06], [-0.04, 0.57, 0.17], [-0.08, 0.14, 0.44]]}, {"site": "H3", "mean": 0.47, "tensor": [[0.72, 0.08, -0.16], [0.04, 0.44, 0.04], [-0.04, 0, 0.25]]}, {"site": "H4", "mean": 0.59, "tensor": [[0.56, -0.3, -0.27], [-0.26, 0.57, 0.26], [-0.27, 0.29, 0.63]]}, {"site": "H5", "mean": 0.51, "tensor": [[0.48, 0.29, 0.01], [0.27, 0.74, 0.01], [0.03, 0.05, 0.31]]}, {"site": "H6", "mean": 0.44, "tensor": [[0.31, 0.05, -0.11], [0.04, 0.29, -0.12], [-0.1, -0.1, 0.73]]}, {"site": "H7", "mean": 0.55, "tensor": [[0.32, 0.16, 0.08], [0.08, 0.72, 0.31], [0.09, 0.43, 0.6]]}, {"site": "H8", "mean": 0.48, "tensor": [[0.76, 0.2, 0.01], [0.12, 0.41, -0.01], [0.01, 0.02, 0.28]]}, {"site": "V", "mean": 3.58, "tensor": [[3.59, 0.1, 0.29], [0.11, 3.32, 0.31], [0.23, 0.03, 3.84]]}, {"site": "O", "mean": -1.48, "tensor": [[-1.63, 0.57, 0.66], [0.49, -1.23, -0.6], [0.64, -0.57, -1.6]]}, {"site": "F1", "mean": -1.2, "tensor": [[-1.37, 0.45, -0.1], [0.38, -1.25, 0.16], [-0.23, 0.27, -0.99]]}, {"site": "F2", "mean": -1.28, "tensor": [[-1.32, -0.42, 0.77], [-0.44, -1.02, 0.39], [0.68, 0.37, -1.49]]}, {"site": "F3", "mean": -1.15, "tensor": [[-0.89, 0.05, -0.32], [0.03, -0.91, -0.03], [-0.48, 0.06, -1.65]]}, {"site": "F4", "mean": -1.19, "tensor": [[-0.93, -0.52, 0.03], [-0.49, -1.72, -0.02], [0.04, -0.08, -0.92]]}]}, "structure": {"cell": {"a": 7.562, "b": 11.701, "c": 5.7}, "sites": [["N", "4a", 0.0079, 0.233, 0], ["N", "4a", 0.1599, 0.4103, 0.4927], ["H", "4a", 0.0259, 0.7784, 0.6734], ["H", "4a", 0.0384, 0.1555, 0.9281], ["H", "4a", 0.0483, 0.3685, 0.5475], ["H", "4a", 0.092, 0.7282, 0.4069], ["H", "4a", 0.1138, 0.2876, -0.0068], ["H", "4a", 0.1531, 0.4236, 0.3149], ["H", "4a", 0.1735, 0.488, 0.5783], ["H", "4a", 0.2286, 0.8621, 1.0232], ["V", "4a", 0.1683, 0.0709, 0.5145], ["O", "4a", 0.2006, 0.6333, 0.1984], ["F", "4a", -0.0028, 0.1898, 0.4701], ["F", "4a", 0.0055, 1.0112, 0.7554], ["F", "4a", 0.2118, 0.6107, 0.7331], ["F", "4a", 0.221, 0.4229, 1.0037]], "relaxed_in": "r²SCAN+U+rVV10 (U = 1 eV on V)", "starting_structure": "a calculated one from the Materials Project"}, "ground_state": {"method": "r²SCAN+U+rVV10", "program": "dft", "energy_above_hull_meV_per_atom": 8, "magnetic_order": "ferromagnetic", "kind_of_order_is_decided_in_this_method": false}, "notes_on_the_results": {"notes": ["The remaining notes are on the crystal's structure and ground state.", "The magnetic order is undecided, since the lowest states are too close to rank with confidence."]}, "run_times": {"this_property": ["HSE06 single point (64 atoms, 12 k-points, spin-polarised): 5.2 min on 16 vCPUs (Intel Xeon).", "HSE06 DFPT permittivity and Born charges with their ground state (64 atoms, 12 k-points, further k-points of its own for the field's response, spin-polarised): 13 min on 32 vCPUs (Intel Xeon).", "Together these used 8.1 vCPU-hours."]}}